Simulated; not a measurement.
{"material": "amorphous SiO₂/largely crystalline HfO₂ with an oxide layer of 75% Sr and 25% Ta", "family": "dipole layers between amorphous silica and largely crystalline hafnia", "design": {"dopant": "Sr", "codopant": "Ta", "share": 25}, "added_cations_1e14_per_cm2": {"Sr": 5.44, "Ta": 1.81}, "method": "Learned potentials made this structure. NEP89 quenched the two films, and PET-MAD relaxed them, and then, with every mass set to 25 u, melted the middle of the stack at 5000 K, held it at 3200 K for 4.5 ps, cooled it to 1400 K in 9 ps and then to 100 K, and relaxed it. r²SCAN at 500 eV (PAW, Γ point, dipole correction) then relaxed it for up to 12 steps, towards 0.12 eV/Å. Atoms tagged 0 stayed where the potentials put them, and those tagged 2 moved as one body. The undoped stacks' and crystalline oxides' values were calculated beforehand in the DFT code, with the same PAW files. A threshold shift is the vacuum step of a blank, which is the same stack with a layer of HfO₂, less this stack's.", "check_against_measurements": "This method missed its check: for six elements, differences between mean shifts were 0.32 V off, where 0.25 was allowed and predicting no change gives 0.44. That supports a large change's direction, and not its size. The other quantities are unchecked. Measured with Sr alone, in other stacks: the most negative of five caps of unknown dose (Kirsch et al., Applied Physics Letters, 2008), whose shifts were 0.25 to 0.6 V in size (Sivasubramani et al., VLSI Symposium 2007).", "limits": "There is no silicon channel, gate metal or fixed charge, and the layer was put at the interface by hand. The potentials have no explicit long-range electrostatics. PET-MAD's energies favour large dipoles more than r²SCAN's do, so it probably exaggerates differences between layers. The slab's free faces can set its gap. The melt's height is fixed by an assumed volume for each oxide, which the added thickness mostly repeats.", "note": "This is one small glass. Its step scatters from glass to glass by 0.6 to 1.2 V, depending on the layer, so only the mean of many is a prediction. A state's shares are as the DFT code divides it among the atoms, and another division would give other shares.", "zero_of_the_shifts": "The blank only adds HfO₂ to HfO₂, which should shift nothing, yet its vacuum step lies 0.26 ± 0.05 V from that of the stack with no layer, for an unknown cause. So the zero of these shifts is unsure by about that much, and those from the blank were mostly more negative than the measured ones.", "threshold_shift_of_all_cells_V": {"mean": -0.908, "standard_error": 0.078, "cells": 128, "mean_from_the_stack_with_no_layer": -0.643}, "r2SCAN": {"vacuum_step_hafnia_less_silica_eV": -0.13, "slab_gap_eV": 3.983, "highest_filled_state_shares": {"O": 0.95, "Si": 0.04, "Hf": 0.0, "Sr": 0.01, "Ta": 0.0}, "lowest_empty_state_shares": {"O": 0.62, "Si": 0.37, "Hf": 0.0, "Sr": 0.01, "Ta": 0.0}, "threshold_shift_V": -0.836, "largest_force_left_eV_per_angstrom": 0.12, "dopants": {"Sr": {"effective_coordination_number": 5.2, "oxygen_bond_angstrom": 2.526, "share_of_its_oxygens_on_Si": 0.45, "share_of_its_oxygens_on_Hf": 0.55}, "Ta": {"effective_coordination_number": 4.5, "oxygen_bond_angstrom": 1.899, "share_of_its_oxygens_on_Si": 0.4, "share_of_its_oxygens_on_Hf": 0.4}}, "Si_O_Si_bridges": 43, "oxygens_on_one_Si": 10, "O_O_bonds": 0}, "HSE06_on_that_structure": {"vacuum_step_hafnia_less_silica_eV": -0.21, "slab_gap_eV": 4.982}, "structure_from_the_learned_potentials": {"cell_angstrom": [10.5, 10.5, 29.0], "elements": "O Si Si Si O O O Si O O O O O O O Si O O Si Si O O Si O O Si O O Si O Si O Si O Si O O O Si O O O O O Si Si O O O Si O O O O Si O O Si O O O O O Si O Si O Si Si Si O O O O Hf O O O Hf Hf O Hf O Hf Hf O O Hf O O O O Hf O O O O Hf Hf O O O Hf O O Hf O O O O Hf O Hf Hf O O Hf Hf Hf O O O O O O O O O Hf O O Hf Hf Hf Hf O O O O Hf O O O O O O Sr Sr O O O O O Ta O Sr Sr O Sr O Ta Sr O", "tags": "0001010110010101001110110111000101111000000100001001010101111010110001011212121111122222121211121222222211212221121212112122121111212212112221111111111111111111111", "positions_angstrom": [[7.743, 0.365, 5.458], [9.655, 6.299, 8.076], [7.18, 1.645, 6.333], [8.036, 5.781, 10.545], [1.966, 5.513, 5.66], [2.523, 3.313, 9.576], [10.245, 7.582, 7.291], [2.667, 9.558, 10.187], [2.434, 0.649, 10.536], [6.762, 8.245, 5.263], [7.498, 1.3, 7.911], [8.599, 0.173, 12.493], [8.402, 5.485, 7.426], [6.531, 9.051, 12.072], [0.429, 5.288, 7.998], [9.413, 9.664, 13.501], [3.124, 0.401, 6.684], [3.268, 7.054, 7.422], [1.271, 8.053, 12.493], [3.917, 4.228, 12.862], [7.64, 4.305, 10.185], [9.973, 4.476, 5.706], [5.084, 6.416, 11.021], [4.636, 7.428, 12.226], [5.882, 6.712, 7.251], [9.94, 5.628, 12.942], [6.648, 6.647, 10.769], [7.47, 10.227, 9.968], [1.796, 0.036, 7.554], [5.55, 1.588, 6.133], [4.544, 6.226, 8.009], [1.877, 8.414, 10.992], [3.195, 3.532, 8.1], [9.102, 6.581, 9.567], [0.966, 3.034, 12.558], [0.706, 2.247, 18.206], [9.289, 5.846, 14.418], [1.057, 1.199, 8.448], [6.973, 10.341, 8.46], [4.412, 6.795, 5.124], [4.245, 4.676, 7.626], [9.366, 8.758, 5.272], [4.045, 2.17, 8.209], [4.629, 4.949, 11.516], [7.913, 9.271, 5.852], [8.308, 4.665, 6.029], [7.144, 5.593, 5.225], [2.264, 9.379, 8.6], [2.338, 3.965, 12.619], [2.872, 6.86, 5.844], [5.365, 10.351, 8.102], [4.422, 6.553, 9.563], [7.734, 9.245, 7.501], [4.242, 9.43, 10.657], [6.051, 6.814, 5.639], [0.664, 2.449, 11.024], [7.751, 3.126, 6.003], [7.3, 10.402, 11.583], [10.1, 10.254, 14.865], [2.234, 8.449, 13.666], [0.73, 6.507, 12.545], [1.903, 3.441, 7.088], [8.636, 6.03, 12.054], [0.908, 4.65, 6.566], [10.225, 4.066, 12.763], [4.889, 9.052, 12.101], [0.64, 10.018, 6.583], [0.274, 8.526, 6.092], [4.538, 0.976, 7.251], [1.626, 1.911, 9.868], [1.712, 7.989, 5.454], [10.427, 8.976, 12.484], [5.86, 5.627, 18.094], [2.104, 5.774, 22.055], [9.828, 2.221, 19.701], [10.077, 2.279, 21.848], [8.624, 8.636, 18.44], [2.104, 9.275, 22.058], [4.636, 2.293, 19.762], [4.498, 5.755, 19.653], [5.965, 2.398, 18.153], [9.963, 5.673, 19.809], [8.381, 8.652, 14.223], [3.57, 9.274, 23.455], [6.234, 0.531, 22.353], [7.35, 2.282, 22.056], [4.822, 5.78, 21.871], [6.234, 7.529, 22.354], [0.771, 4.013, 20.221], [4.865, 0.528, 23.828], [0.426, 5.361, 18.066], [7.68, 4.031, 23.872], [10.027, 9.364, 19.654], [5.987, 4.023, 20.203], [8.765, 3.95, 20.06], [7.347, 9.28, 22.058], [5.998, 9.353, 18.271], [3.57, 2.273, 23.455], [8.827, 2.279, 23.436], [10.119, 7.529, 23.803], [7.679, 0.532, 23.871], [10.075, 5.778, 21.848], [3.569, 5.774, 23.453], [4.822, 9.279, 21.872], [0.406, 7.517, 20.092], [2.066, 0.612, 18.582], [2.422, 7.523, 23.872], [8.046, 0.127, 16.685], [2.422, 4.024, 23.871], [4.865, 7.525, 23.829], [0.99, 0.524, 22.336], [3.218, 5.337, 17.869], [8.97, 8.886, 16.239], [0.99, 4.024, 22.333], [3.439, 0.587, 20.073], [2.422, 0.524, 23.876], [7.365, 4.098, 18.593], [8.827, 5.778, 23.436], [1.984, 3.928, 18.553], [3.419, 4.002, 20.038], [10.12, 4.026, 23.804], [8.457, 2.356, 18.173], [10.118, 0.529, 23.804], [4.865, 4.028, 23.83], [5.986, 7.476, 20.168], [4.823, 2.281, 21.872], [5.967, 0.626, 20.18], [3.269, 9.634, 17.991], [4.518, 9.287, 19.658], [3.501, 7.501, 19.639], [2.105, 2.273, 22.058], [6.939, 7.481, 18.278], [0.989, 7.525, 22.334], [8.826, 9.278, 23.436], [7.209, 0.657, 18.406], [7.349, 5.779, 22.056], [0.44, 4.115, 15.776], [8.71, 0.464, 19.801], [7.68, 7.528, 23.87], [6.234, 4.03, 22.354], [10.075, 9.279, 21.848], [3.239, 2.316, 18.087], [0.76, 0.544, 20.224], [4.024, 1.671, 15.002], [0.571, 9.744, 17.987], [10.339, 7.347, 16.388], [9.207, 2.109, 15.515], [6.945, 6.809, 13.988], [8.283, 6.061, 18.874], [4.551, 10.056, 13.329], [6.293, 1.115, 11.819], [4.602, 2.76, 12.554], [7.392, 7.57, 16.322], [9.838, 5.434, 16.272], [8.229, 4.514, 16.68], [4.631, 3.709, 16.292], [2.148, 0.112, 14.525], [0.907, 1.886, 13.633], [5.82, 2.917, 10.352], [6.765, 2.003, 14.594], [5.306, 1.415, 13.711], [1.97, 7.553, 17.677], [4.498, 4.88, 14.182]]}, "structure_after_r2SCAN": {"cell_angstrom": [10.5, 10.5, 29.0], "elements": "O Si Si Si O O O Si O O O O O O O Si O O Si Si O O Si O O Si O O Si O Si O Si O Si O O O Si O O O O O Si Si O O O Si O O O O Si O O Si O O O O O Si O Si O Si Si Si O O O O Hf O O O Hf Hf O Hf O Hf Hf O O Hf O O O O Hf O O O O Hf Hf O O O Hf O O Hf O O O O Hf O Hf Hf O O Hf Hf Hf O O O O O O O O O Hf O O Hf Hf Hf Hf O O O O Hf O O O O O O Sr Sr O O O O O Ta O Sr Sr O Sr O Ta Sr O", "tags": "0001010110010101001110110111000101111000000100001001010101111010110001011212121111122222121211121222222211212221121212112122121111212212112221111111111111111111111", "positions_angstrom": [[7.743, 0.365, 5.458], [9.655, 6.299, 8.076], [7.18, 1.645, 6.333], [8.002, 5.681, 10.444], [1.966, 5.513, 5.66], [2.518, 3.313, 9.568], [10.245, 7.582, 7.291], [2.608, 9.548, 10.205], [2.473, 0.66, 10.502], [6.762, 8.245, 5.263], [7.498, 1.3, 7.911], [8.536, 0.08, 12.475], [8.402, 5.485, 7.426], [6.474, 8.975, 11.979], [0.429, 5.288, 7.998], [9.226, 9.589, 13.588], [3.124, 0.401, 6.684], [3.268, 7.054, 7.422], [1.17, 7.984, 12.54], [3.927, 4.183, 12.788], [7.533, 4.281, 9.91], [9.973, 4.476, 5.706], [5.096, 6.367, 10.999], [4.615, 7.347, 12.213], [5.882, 6.712, 7.251], [9.919, 5.449, 12.88], [6.664, 6.584, 10.786], [7.49, 10.199, 9.948], [1.796, 0.036, 7.554], [5.55, 1.588, 6.133], [4.544, 6.226, 8.009], [1.736, 8.491, 11.05], [3.195, 3.532, 8.1], [9.085, 6.568, 9.556], [1.055, 2.91, 12.557], [-0.148, 2.17, 18.062], [9.189, 5.7, 14.314], [1.057, 1.199, 8.448], [6.973, 10.341, 8.46], [4.412, 6.795, 5.124], [4.245, 4.676, 7.626], [9.366, 8.758, 5.272], [4.045, 2.17, 8.209], [4.65, 4.884, 11.446], [7.913, 9.271, 5.852], [8.308, 4.665, 6.029], [7.144, 5.593, 5.225], [2.264, 9.379, 8.6], [2.355, 3.941, 12.537], [2.872, 6.86, 5.844], [5.365, 10.351, 8.102], [4.429, 6.56, 9.554], [7.734, 9.245, 7.501], [4.17, 9.331, 10.646], [6.051, 6.814, 5.639], [0.652, 2.423, 11.007], [7.751, 3.126, 6.003], [7.246, 10.338, 11.558], [9.785, 10.243, 14.977], [2.167, 8.292, 13.715], [0.641, 6.423, 12.474], [1.903, 3.441, 7.088], [8.631, 5.673, 11.938], [0.908, 4.65, 6.566], [10.315, 3.898, 12.913], [4.847, 8.976, 12.081], [0.64, 10.018, 6.583], [0.274, 8.526, 6.092], [4.538, 0.976, 7.251], [1.63, 1.906, 9.86], [1.712, 7.989, 5.454], [10.317, 8.861, 12.684], [5.109, 5.592, 17.901], [1.288, 5.748, 21.928], [9.018, 2.188, 19.602], [9.261, 2.252, 21.721], [7.885, 8.53, 18.392], [1.289, 9.248, 21.931], [3.812, 2.278, 19.618], [3.728, 5.722, 19.502], [5.151, 2.399, 18.02], [9.151, 5.651, 19.727], [8.119, 8.588, 14.218], [2.755, 9.247, 23.328], [5.419, 0.504, 22.226], [6.534, 2.255, 21.929], [4.007, 5.753, 21.744], [5.419, 7.502, 22.227], [-0.037, 3.953, 20.059], [4.05, 0.501, 23.701], [-0.252, 5.499, 18.081], [6.865, 4.004, 23.745], [9.232, 9.33, 19.581], [5.199, 4.023, 20.058], [7.961, 3.917, 19.956], [6.532, 9.253, 21.932], [5.238, 9.328, 18.1], [2.755, 2.246, 23.328], [8.012, 2.252, 23.309], [9.304, 7.502, 23.676], [6.863, 0.505, 23.744], [9.26, 5.751, 21.721], [2.754, 5.747, 23.326], [4.006, 9.252, 21.745], [-0.384, 7.499, 20.023], [1.264, 0.581, 18.45], [1.607, 7.496, 23.745], [7.424, 0.069, 16.66], [1.607, 3.997, 23.744], [4.05, 7.498, 23.702], [0.175, 0.497, 22.209], [2.477, 5.344, 17.774], [8.465, 8.897, 16.279], [0.175, 3.997, 22.206], [2.637, 0.55, 19.925], [1.606, 0.497, 23.749], [6.592, 4.097, 18.486], [8.012, 5.751, 23.309], [1.152, 3.917, 18.329], [2.624, 3.965, 19.857], [9.305, 3.999, 23.677], [7.639, 2.349, 18.065], [9.302, 0.502, 23.677], [4.05, 4.001, 23.703], [5.212, 7.469, 20.008], [4.008, 2.254, 21.746], [5.164, 0.59, 20.033], [2.5, 9.656, 17.785], [3.776, 9.272, 19.52], [2.75, 7.503, 19.534], [1.289, 2.246, 21.931], [6.191, 7.452, 18.098], [0.174, 7.498, 22.207], [8.01, 9.251, 23.309], [6.401, 0.648, 18.273], [6.534, 5.752, 21.93], [0.291, 4.073, 16.119], [7.9, 0.432, 19.662], [6.865, 7.502, 23.743], [5.419, 4.003, 22.227], [9.26, 9.252, 21.721], [2.407, 2.263, 17.92], [-0.038, 0.513, 20.095], [4.002, 1.592, 15.012], [-0.27, 9.684, 17.851], [9.757, 7.28, 16.329], [8.816, 1.981, 15.792], [6.727, 6.625, 13.992], [7.462, 6.02, 18.811], [4.494, 9.958, 13.315], [6.204, 1.023, 11.762], [4.608, 2.72, 12.539], [6.83, 7.572, 16.206], [9.466, 5.374, 16.211], [7.851, 4.522, 16.588], [3.798, 3.775, 16.19], [2.143, -0.077, 14.733], [1.212, 1.707, 13.552], [5.798, 2.843, 10.315], [6.771, 1.836, 14.456], [5.243, 1.325, 13.686], [1.278, 7.553, 17.635], [4.453, 4.878, 14.11]]}, "run_times": ["melt and quench of 2 cells with the learned potential PET-MAD, 64 runs (163 atoms): 2,571 to 5,003 s each on 4 vCPUs (AMD EPYC, Intel Xeon).", "r²SCAN relaxation, 128 runs (163 atoms): 130 to 856 s each on 16 vCPUs (AMD EPYC, Intel Xeon).", "HSE06 single point, 4 runs (163 atoms): 419 to 709 s each on 16 vCPUs (AMD EPYC, Intel Xeon)."]}